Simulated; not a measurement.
{"title": "On bare MgO(100), one Mg atom takes 1 tfac", "sort": "removal by an acid", "process": "A model of a step in thermal atomic layer etching. Materials and reagents are varied systematically, so this pair needn't be a known or workable etch.", "surface": "bare MgO(100). The reacting atom is one of the top Mg atoms, chosen for its low coordination. It starts with 5 O as neighbours.", "notation": "Each energy is that of its equation's right side less the left, so it's negative where energy is released. What isn't in square brackets is a gas. tfac is trifluoroacetylacetonate.", "series": [{"series": "On oxides, a metal atom takes 1 tfac", "what_changes": "the surface", "here": "bare MgO(100)"}, {"series": "On the (100) face of a rock-salt oxide, a metal atom takes 1 tfac", "what_changes": "the compound", "here": "MgO"}, {"series": "On bare MgO(100), one Mg atom takes 1 of an anionic ligand", "what_changes": "the ligand", "here": "tfac"}, {"series": "On bare MgO(100), one Mg atom takes one tfac after another", "what_changes": "their number", "here": 1}], "method": {"slab": "The slab was cut from the bulk crystal, with 3 planes, of which the lowest is held. Its back is bare and relaxed. For this record DFT relaxed all but the 32 held atoms of the slab's 96 (Mg₄₈O₄₈), in a periodic cell of 11.87 by 11.87 Å at 90° (1.41 nm²) that is 25 Å high.", "dft": "Plane-wave PAW DFT in our DFT code, with a cutoff of 570 eV (around which the plane waves fade out), the Γ point alone, Gaussian smearing of 0.02 eV and a dipole correction. Each gas is one molecule in a box, at the same cutoff. Structures were converged on r²SCAN+rVV10's own forces, to 0.03 eV/Å unless a doubt says otherwise, by our optimiser, in which a learned potential only chooses the next point. Each energy is then a single point with a search for lower electronic states, magnetic ones included. The values in HSE06-D3(BJ), rev-vdW-DF2, RPBE and ωB97M-V are such single points on r²SCAN+rVV10's structures, and not those methods' own minima or saddles. RPBE has no dispersion term, so can put a state that dispersion binds, as it does a large adsorbed molecule, far too high.", "search": "Each changed surface was searched with the potential PET-MAD-S 1.6, learned from r²SCAN without spin, with D3(BJ) added, in 528 relaxations from random starts, short hot dynamics, ligands placed anew, hops of anions and hops of protons. Only forms in which every ligand is whole and bonded to the reacting atom, and no other metal atom has moved by over 1.6 Å, were counted. Those counts include a deeper search, from new starts and with more moves of anions, for the surface with 1 tfac on its Mg atom and 1 H on its O atoms. Molecules' shapes and spins were searched with the learned potential OrbMol-v2. DFT relaxed the lowest one or few of each, and its own lowest is given. A lower form may exist."}, "known_errors": ["This sort missed our check against whether acetylacetone etches oxide powders continuously, a little or not at all, which tests only an order. Over 9 cases, the energy of an atom's whole removal from one flat face in r²SCAN+rVV10 put 7 of 20 like pairs (35%) in the measured order, where the mark was 75% and chance gives 50%. So these energies alone don't tell which oxides an acid etches. No other acid was tested. Split afterwards, 4 of 6 pairs of one valence were right, but only 3 of the other 14. The likely reason is that these energies lack the entropy of the gas that is used up, and so favour a metal that takes more ligands.", "A search with twice the effort and another seed led DFT to a form of one of the changed surfaces over 0.1 eV lower in 11 of 46 repeated cases (by up to 1.33 eV). Those repeats were made without any deeper search. On halides, slabs with 1.5 to 2.1 times the atoms changed 12 cases' energies by 0.076 eV on average (2.1% of their mean size), and by at most 0.22. VASP, on the same structures and where it found the same total moments, changed 26 cases' energies by 0.035 eV on average (1.3% of their mean size), and by at most 0.18. A finer k-mesh changed 24 cases' energies by 0.007 eV on average (0.2% of their mean size), and by at most 0.08.", "With two or more ligands on the atom, one search alone can miss a far lower form. ", "Molecules and crystals passed our check of the changes between like cases, against measured or tabulated enthalpies, which include the vibrations that these energies lack. r²SCAN+rVV10's mean errors, with their shares of the enthalpies' mean size, were 0.17 eV (5%) for 19 sublimations of halides, 0.10 eV (9%) for 13 gaseous dimers and adducts, 0.31 eV (33%) for 9 gas reactions that each exchange two to four F for Cl (half of it from InF₃ alone) and 0.33 eV (35%) for 4 reactions that form gaseous acetylacetonates. In the first two groups its values mostly lie above the enthalpies. On r²SCAN+rVV10's structures the four shares were 4, 8, 50 and 52% in HSE06-D3(BJ); 11, 10, 39 and 46% in rev-vdW-DF2; 43, 42, 41 and 53% in RPBE; 4, 5, 35 and 24% in ωB97M-V.", "Energies are electronic ones, extrapolated to no smearing, with no zero-point, thermal or entropy terms and no spin–orbit coupling. They hold for this slab and coverage, and the slab's size wasn't varied for this case.", "These are differences between minima. No barrier was calculated, nor any decomposition of the ligands, and each gas is the one written molecule, though some would condense or form larger ones."], "values": [{"quantity": "energy to take up the last ligand from its acid", "definition": "[the starting surface] + Htfac → [the surface with 1 tfac on its Mg atom and 1 H on its O atoms]", "eV": {"r²SCAN+rVV10": -1.79, "HSE06-D3(BJ)": -1.82, "rev-vdW-DF2": -1.35, "RPBE": -0.05, "ωB97M-V": -1.81}, "agreement": "The 4 methods with dispersion agree on the sign, and span 0.47 eV, or 26% of r²SCAN+rVV10's value. RPBE, without dispersion, has the same sign as r²SCAN+rVV10."}], "states": {"about": "All of these are r²SCAN+rVV10's, unless a key names another method. An atom's number is its place in the cell, and a bonded neighbour is any atom within about 1.3 times the sum of the covalent radii. A slab's gap and edges are those of the whole thin slab at its k-points, surface states and underside included, so they aren't the material's own. The dipole is the whole cell's, and is positive where its positive end is on top. Numbers differ from state to state. Positions are those of the reacting atom, its ligands and their bonded neighbours, or of the atoms around a vacancy, with the vacuum along +z.", "each": [{"state": "the starting surface", "formula": "Mg₄₈O₄₈", "bonded_neighbours_Å": {"Mg74": "O58 2.08, O90 2.10, O89 2.10, O85 2.10, O86 2.10"}, "bonds_that_tie_it_to_the_surface_Å": {"Mg74": [2.08, 2.1, 2.1, 2.1, 2.1]}, "bader_charges_e": {"Mg74": 1.74}, "gap_eV": {"r²SCAN+rVV10": 4.09, "HSE06-D3(BJ)": 4.89}, "band_edges_from_the_vacuum_eV": {"r²SCAN+rVV10": {"highest_filled": -5.45, "lowest_empty": -1.36}, "HSE06-D3(BJ)": {"highest_filled": -6.1, "lowest_empty": -1.22}}, "dipole_e_Å": 0.0, "positions_Å": "O58 5.91 2.96 8.12; Mg74 5.91 2.96 10.20; O85 4.43 1.48 10.24; O86 4.43 4.44 10.24; O89 7.40 1.48 10.24; O90 7.40 4.44 10.24"}, {"state": "the surface with 1 tfac on its Mg atom and 1 H on its O atoms", "formula": "Mg₄₈C₅H₅O₅₀F₃", "other_starts_relaxed_by_dft_lie_higher_by_eV": [0.08, 0.08], "bonded_neighbours_Å": {"Mg74": "O85 2.03, O86 2.11, O89 2.14, O98 2.16, O90 2.17, O58 2.20", "H97": "O90 0.99"}, "bonds_that_tie_it_to_the_surface_Å": {"Mg74": [2.03, 2.11, 2.14, 2.17, 2.2]}, "ligands'_bonds_to_metal_atoms_Å": ["tfac: O98–Mg74 2.16, O107–Mg79 2.23"], "rise_from_its_starting_place_Å": 0.14, "bader_charges_e": {"Mg74": 1.76, "O98": -1.27, "O107": -1.29, "sum over the ligands": -0.98}, "gap_eV": {"r²SCAN+rVV10": 3.15, "HSE06-D3(BJ)": 4.24}, "band_edges_from_the_vacuum_eV": {"r²SCAN+rVV10": {"highest_filled": -5.69, "lowest_empty": -2.54}, "HSE06-D3(BJ)": {"highest_filled": -6.38, "lowest_empty": -2.15}}, "dipole_e_Å": -0.19, "positions_Å": "O58 5.92 2.97 8.14; Mg73 5.92 -0.01 10.23; Mg74 5.84 2.90 10.34; Mg77 8.88 -0.03 10.22; Mg79 8.94 6.00 10.32; O85 4.41 1.46 10.22; O86 4.42 4.46 10.23; O89 7.42 1.47 10.20; O90 7.36 4.44 10.25; H97 7.45 4.57 11.23; O98 6.42 3.09 12.41; C99 7.47 2.53 12.78; C100 7.35 1.02 13.13; F101 7.28 0.86 14.46; F102 8.40 0.28 12.71; F103 6.23 0.45 12.62; C104 8.75 3.05 13.00; C105 9.14 4.42 12.91; C106 10.47 4.79 13.51; O107 8.45 5.33 12.39; H108 9.48 2.37 13.40; H109 10.36 4.89 14.59; H110 10.80 5.75 13.11; H111 11.23 4.03 13.33"}, {"state": "Htfac", "formula": "C₅H₅O₂F₃", "bonded_neighbours_Å": {"H1": "O11 1.02"}, "bader_charges_e": {"H1": 0.65, "O11": -1.19}}]}, "run_times": ["r²SCAN+rVV10 relaxation in our DFT code, with the learned potential PET-MAD choosing the steps, 4 runs (96 to 111 atoms): 31 to 271 s each on 16 vCPUs (AMD EPYC, Intel Xeon).", "r²SCAN+rVV10 single point in our DFT code, with a search for lower electronic states, 4 runs (96 to 111 atoms): 44 to 65 s each on 16 vCPUs (AMD EPYC).", "search for low forms with the learned potential PET-MAD and D3(BJ), 4 runs (97 to 111 atoms): 1,711 to 2,891 s each on 16 vCPUs (AMD EPYC, Intel Xeon).", "search for low forms with the learned potential PET-MAD and D3(BJ) (96 atoms): 1,757 s on 32 vCPUs (AMD EPYC).", "rev-vdW-DF2 single point in our DFT code, with a search for lower electronic states, 2 runs (96 to 111 atoms): 24 to 132 s each on 16 vCPUs (AMD EPYC, Intel Xeon).", "RPBE single point in our DFT code, with a search for lower electronic states, 2 runs (96 to 111 atoms): 19 to 48 s each on 16 vCPUs (AMD EPYC, Intel Xeon).", "HSE06-D3(BJ) single point in our DFT code, with a search for lower electronic states (96 atoms): 13 s on one H100.", "ωB97M-V single point in our DFT code, with a search for lower electronic states (96 atoms): 21 s on one H200.", "HSE06-D3(BJ) single point in our DFT code, with a search for lower electronic states (111 atoms): 435 s on 16 vCPUs (Intel Xeon).", "ωB97M-V single point in our DFT code, with a search for lower electronic states (111 atoms): 1,063 s on 16 vCPUs (AMD EPYC).", "search for a molecule's low forms with the learned potential OrbMol-v2 (15 atoms): 101 s on 8 vCPUs (AMD EPYC).", "r²SCAN+rVV10 relaxation of a molecule in our DFT code, with the learned potential OrbMol-v2 choosing the steps (15 atoms): 47 s on 16 vCPUs (AMD EPYC).", "r²SCAN+rVV10 single point of a molecule in our DFT code, with a search for lower electronic states (15 atoms): 43 s on 16 vCPUs (AMD EPYC).", "rev-vdW-DF2 single point of a molecule in our DFT code, with a search for lower electronic states (15 atoms): 20 s on 16 vCPUs (AMD EPYC).", "RPBE single point of a molecule in our DFT code, with a search for lower electronic states (15 atoms): 10 s on 16 vCPUs (AMD EPYC).", "HSE06-D3(BJ) single point of a molecule in our DFT code, with a search for lower electronic states (15 atoms): 19 s on one H200.", "ωB97M-V single point of a molecule in our DFT code, with a search for lower electronic states (15 atoms): 22 s on one H200."]}